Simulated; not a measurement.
{"formula": "SrCaHf2O6", "space_group": "Pmc2_1", "property": "dielectric response", "method": {"name": "r²SCAN perturbation theory, at 0 K", "program": "dft", "known_error": "In our tests against measurements, in r²SCAN, electronic permittivities under 5, in transition metals' compounds, were typically 10% off (4 crystals), and static ones from 20 to 40 were 16% off (20, mostly measured at room temperature)."}, "notes": ["The indices and the reflectance, at normal incidence, hold well below the gap and above the vibrations, and the polarisability is by Clausius and Mossotti's relation. A single permittivity is a mean over directions, and the single index and the reflectance follow from the mean electronic permittivity. The principal indices are listed lowest first, and the birefringence is their spread.", "Tensors have x along a and y in the plane of a and b, and a Born tensor is that of the atom at its site's listed position, with a row for each direction of the field. An element's sites are numbered in the structure's order.", "The listed frequencies are harmonic, at Γ and transverse, with each degenerate set given once. Stability away from Γ wasn't calculated.", "The static permittivity is for a cell that keeps its shape, so it leaves out any part from a piezoelectric strain.", "The values leave out spin–orbit coupling.", "The remaining notes are on the crystal's structure and ground state.", "The gap in r²SCAN is typically 20 to 30% too narrow, by our tests."], "structure": {"cell": {"a": 8.074, "b": 5.661, "c": 5.77}, "sites": [["Sr", "2a", 0, 0.2396, 0], ["Ca", "2b", 0.5, 0.2573, 0.0815], ["Hf", "4c", 0.2549, 0.2489, 0.5367], ["O", "2a", 0, 0.3242, 0.5529], ["O", "2b", 0.5, 0.1512, 0.4994], ["O", "4c", 0.2118, 0.0429, 0.244], ["O", "4c", 0.3031, 0.4548, 0.8301]], "relaxed_in": "r²SCAN", "starting_structure": "a calculated one from the Alexandria database"}, "values": {"static_permittivity": 29.0, "electronic_permittivity": 4.08, "ionic_permittivity": 24.9, "refractive_index": 2.02, "principal_refractive_indices": [2.015, 2.023, 2.025], "birefringence": 0.009, "reflectance_below_the_gap": 0.114, "electronic_polarisability_Å3_per_formula_unit": 16.0, "static_permittivity_tensor": [[33.7, 0, 0], [0, 26.2, 0], [0, 0, 27.0]], "electronic_permittivity_tensor": [[4.06, 0, 0], [0, 4.1, 0], [0, 0, 4.09]], "born_charges_e": [{"site": "Sr", "mean": 2.46, "tensor": [[2.41, 0, 0], [0, 2.52, -0.14], [0, -0.14, 2.45]]}, {"site": "Ca", "mean": 2.44, "tensor": [[2.41, 0, 0], [0, 2.49, -0.11], [0, -0.15, 2.42]]}, {"site": "Hf", "mean": 5.57, "tensor": [[5.54, -0.31, -0.18], [0.46, 5.56, 0.32], [-0.08, -0.2, 5.59]]}, {"site": "O1", "mean": -2.68, "tensor": [[-4.23, 0, 0], [0, -2.01, 0.03], [0, 0.09, -1.79]]}, {"site": "O2", "mean": -2.67, "tensor": [[-4.27, 0, 0], [0, -1.98, 0.02], [0, 0.12, -1.76]]}, {"site": "O3", "mean": -2.69, "tensor": [[-1.88, 0.02, -0.1], [0.03, -3.04, -1.2], [-0.09, -1.25, -3.15]]}, {"site": "O4", "mean": -2.66, "tensor": [[-1.83, 0.01, -0.09], [0, -3.04, -1.17], [-0.09, -1.18, -3.1]]}], "infrared_active_frequencies_cm-1": [93, 104, 104, 123, 128, 130, 142, 163, 164, 169, 174, 181, 181, 182, 196, 196, 210, 226, 226, 233, 244, 245, 266, 284, 292, 307, 324, 331, 346, 347, 367, 376, 419, 427, 457, 462, 500, 516, 521, 536, 583, 589, 741, 777], "permittivity_that_each_adds": [1.06, 0.68, 0.45, 0.03, 3.05, 0.02, 0.04, 1.39, 1.19, 0.66, 0.1, 0.14, 0.81, 2.29, 1.63, 0.55, 0.02, 4.0, 0.13, 0.35, 0.89, 0.64, 0.22, 0.04, 1.29, 1.08, 0.02, 0.39, 0.14, 0.04, 0.0, 0.02, 0.0, 0.0, 0.05, 0.02, 0.01, 0.54, 0.48, 0.41, 0.0, 0.01, 0.01, 0.0], "other_optical_frequencies_cm-1": [88, 112, 132, 152, 194, 214, 285, 317, 427, 487, 517, 585, 803], "highest_polar_longitudinal_frequency_cm-1": 778}, "ground_state": {"method": "r²SCAN", "program": "dft", "energy_above_hull_meV_per_atom": 10, "magnetic_order": "none"}, "notes_on_the_results": {"notes": ["Of the 24.9 that the ions add to the mean permittivity, 4.00 comes from the vibration at 226 cm⁻¹ (kinetic energy 76% O and 17% Hf), 3.05 from that at 128 cm⁻¹ (37% Sr, 27% O, 18% Hf and 17% Ca) and 2.29 from that at 182 cm⁻¹ (53% O, 25% Hf and 13% Sr). The lowest vibration that adds 0.1 or more is at 93 cm⁻¹ (81% Hf and 18% O), and adds 1.06. The polar vibrations' mean frequency, weighted by what each adds and taken over inverse squares, is 171 cm⁻¹.", "The lowest optical vibration's kinetic energy is 75% Hf and 15% O, and the highest one's 100% O."]}, "run_times": {"this_property": ["r²SCAN DFPT Γ-point phonons, permittivity and Born charges with their ground state (20 atoms, 36 k-points, further k-points of its own for the field's response): 96 s on 16 vCPUs (Intel Xeon)."]}}